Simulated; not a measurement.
{"formula": "AgGa(SeO4)2", "space_group": "C2/m", "property": "effective masses", "method": {"name": "r²SCAN without spin–orbit coupling or phonons, as the bare bands' conductivity masses, averaged over each edge's carriers at 300 K", "program": "The DFT code and BoltzTraP2 26.3.1"}, "notes": ["A carrier's mass is the harmonic mean over directions.", "The distance to the next band is the least at one k-point, among the states within 0.1 eV of the edge.", "Coordinates of k are in the reciprocal axes of the conventional cell.", "The remaining notes are on the crystal's structure and ground state.", "r²SCAN puts Cu's and Ag's filled d levels too high, so such a compound's gap is typically 0.8 to 1.5 eV too narrow, and can close."], "caution": "Some of these results are doubtful; see the notes after them.", "structure": {"cell": {"a": 8.141, "b": 5.401, "c": 7.264, "beta": 87.43}, "sites": [["Ag", "2a", 0, 0, 0], ["Ga", "2c", 0, 0, 0.5], ["Se", "4i", 0.365, 0, 0.2829], ["O", "4i", 0.2361, 0, 0.4649], ["O", "4i", 0.2873, 0, 0.083], ["O", "8j", 0.0144, 0.2518, 0.699]], "relaxed_in": "r²SCAN", "starting_structure": "a calculated one, made by putting other elements into a structure from the Materials Project or the Crystallography Open Database and relaxing it with the learned potential PET-OMat"}, "values": {"electron_mass_mₑ": 0.43, "electron_masses_by_direction_mₑ": {"along b": 0.34, "at 3° from a": 0.47, "at 3° from the normal to the ab plane": 0.52}, "electron_density_of_states_mass_mₑ": 0.43, "effective_density_of_conduction_states_at_300_K_per_cm3": 7.1e+18, "conduction_bottom_at": "Γ", "distance_to_the_next_conduction_band_eV": 1.79, "hole_mass_mₑ": 6.3, "hole_masses_by_direction_mₑ": {"along b": 4.8, "at 6° from [101]": 4.8, "along [10−1]": 17}, "hole_density_of_states_mass_mₑ": 13, "effective_density_of_valence_states_at_300_K_per_cm3": 1.2e+21, "valence_top_at": "near k = (0.29, 0.56, 0.39)", "distance_to_the_next_valence_band_eV": 0.17}, "ground_state": {"method": "r²SCAN", "program": "dft", "energy_above_hull_meV_per_atom": 0, "magnetic_order": "none"}, "notes_on_the_results": {"notes": ["The gap of these bands, 1.83 eV, is well under HSE06's with spin–orbit coupling, 3.17, so their edges may be other states than the real ones, or have other shapes."], "on_the_method": {"known_error": "We have no test on bands as narrow as its holes', whose masses depend strongly on the functional, and whose real carriers often hop as small polarons."}}, "run_times": {"this_property": ["r²SCAN single point with band energies, 2 runs (12 atoms, 64 k-points): 8 s (bands at 1 k-point) and 13 s (bands at 101 k-points) on 4 vCPUs (AMD EPYC).", "r²SCAN single point with band energies, 4 runs (12 atoms, 64 k-points): from 9 s (bands at 320 k-points) to 11 s (bands at 290 k-points) on 16 vCPUs (AMD EPYC), summing to 40 s.", "BoltzTraP2, band interpolation and Boltzmann transport (12 atoms, 3 bands, 527 irreducible k-points): 6 s on 4 vCPUs (AMD EPYC).", "Together these used 12 vCPU-minutes."]}}